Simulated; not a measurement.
{"material": "amorphous Hf₅₃Si₄₇ oxide", "nominal_atomic_percent": {"Hf": 17.67, "O": 66.67, "Si": 15.67}, "how_its_cells_were_made": "The learned potential PET-MAD-S 1.6 cooled 6 melts of about 102 atoms (starting temperature 4100 to 4500 K) at 91 to 99 K/ps, with its pressure corrected to DFT's, to 45% of their starting temperature, and then to 300 K in a few ps. VASP, in r²SCAN+rVV10 without spin, then relaxed each glass's atoms and volume at 0 K. Springs kept the hot anions from pairing. So fast a quench leaves more disorder than a real glass has, and the composition may really crystallise or unmix.", "cell": "Number 3 of 6. One cell's values scatter about the glass's.", "atoms_in_the_cell": {"Hf": 18, "O": 68, "Si": 16}, "structure": {"method": "A learned potential's quench, last relaxed in r²SCAN+rVV10 by our DFT code.", "cubic_cell_side_angstrom": 11.221, "positions_angstrom": {"Hf": [[1.33, 8.08, 3.21], [4.49, 1.51, 4.56], [0.03, 4.57, 10.77], [1.27, 0.85, 4.37], [0.09, 7.54, 9.24], [8.47, 4.51, 4.37], [3.96, 0.51, 7.64], [5.35, 7.69, 10.97], [1.28, 1.98, 1.56], [8.12, 5.88, 1.12], [3.57, 6.81, 7.62], [6.18, 8.85, 7.9], [6.57, 1.62, 1.67], [4.62, 11.13, 10.65], [5.41, 4.55, 3.57], [0.56, 5.75, 6.78], [3.07, 3.58, 6.56], [4.22, 10.15, 2.36]], "O": [[6.77, 4.48, 5.16], [8.63, 2.13, 9.82], [6.3, 1.18, 10.66], [1.72, 7.36, 7.9], [8.93, 2.64, 3.93], [11.0, 1.24, 2.85], [0.76, 6.72, 10.98], [4.17, 3.54, 4.96], [10.16, 8.54, 3.61], [5.36, 9.37, 0.84], [0.21, 5.42, 8.76], [4.38, 5.01, 8.03], [1.03, 3.65, 6.9], [4.07, 2.64, 8.06], [3.47, 7.18, 0.19], [11.19, 2.84, 9.83], [0.27, 3.57, 1.26], [2.89, 8.17, 5.12], [7.24, 4.97, 2.73], [8.35, 0.89, 2.12], [11.17, 1.82, 5.43], [7.03, 8.77, 9.93], [2.28, 4.88, 0.12], [9.42, 5.08, 11.14], [5.78, 2.5, 3.25], [8.89, 6.77, 5.23], [10.41, 7.25, 7.28], [4.96, 7.63, 6.38], [3.33, 0.71, 9.5], [9.86, 2.51, 7.57], [4.53, 6.28, 4.07], [4.78, 0.65, 1.39], [10.2, 4.44, 5.79], [2.04, 11.16, 2.3], [6.47, 3.36, 9.03], [2.55, 5.56, 6.29], [9.44, 7.74, 9.71], [7.16, 3.2, 0.54], [0.47, 9.43, 9.74], [4.79, 7.73, 8.97], [2.28, 2.19, 3.36], [10.47, 0.44, 9.1], [2.68, 1.57, 5.99], [8.36, 7.86, 0.88], [6.38, 6.16, 0.22], [2.9, 2.43, 0.56], [9.5, 11.2, 4.33], [0.32, 6.74, 4.7], [1.65, 6.45, 2.18], [6.38, 9.89, 6.16], [9.34, 9.22, 6.01], [5.83, 11.16, 3.67], [2.99, 10.1, 0.31], [7.72, 7.69, 7.45], [0.49, 0.11, 0.25], [4.31, 4.39, 1.84], [1.12, 9.98, 4.85], [3.09, 8.61, 2.67], [3.42, 10.84, 4.44], [5.28, 1.12, 6.23], [5.26, 8.81, 4.01], [5.3, 10.54, 8.7], [4.49, 3.96, 10.44], [7.74, 9.35, 3.92], [3.02, 10.07, 6.95], [9.56, 5.92, 2.95], [0.7, 9.01, 1.55], [9.32, 10.07, 10.85]], "Si": [[4.45, 7.64, 4.81], [3.56, 3.89, 0.53], [10.05, 2.0, 9.09], [1.54, 10.27, 1.02], [8.52, 8.63, 10.68], [2.12, 6.45, 0.64], [7.16, 2.54, 10.27], [9.23, 9.64, 4.45], [2.61, 9.78, 5.44], [6.37, 9.91, 4.57], [4.91, 3.75, 8.93], [9.04, 7.74, 6.6], [9.42, 1.25, 3.28], [10.81, 3.03, 6.39], [10.75, 10.61, 10.28], [10.05, 6.95, 4.07]]}}, "density": {"method": "The volume that VASP's r²SCAN+rVV10 gave after the learned potential's quench.", "known_error": "It was 4% from the measured density (root mean square) in 45 oxide glasses and dense films.", "g_per_cm3": 5.58}, "thermal_conductivity": {"method": "Calculated by the harmonic theory of Allen and Feldman, in r²SCAN+rVV10 without spin, by our plane-wave PAW DFT code. That relaxed the cell's atoms again at its volume, to 0.003 eV/Å, and found its force constants by perturbation theory, at 500 eV and Γ. They were interpolated to 4×4×4 wavevectors, with the long-ranged forces of the Born charges. A mode's diffusivity sums its couplings to the others by the heat flux, and we gave that sum's delta function a Gaussian's standard deviation of 1.3 meV, which is four spacings of the lower half of the modes. The modes have Bose–Einstein statistics, and the structure is frozen at every temperature. Anharmonicity, the long free paths of sound waves, any electrons' heat and a film's interfaces are left out.", "known_error": "It usually reads low, and it failed its check on films. For about 55 bulk oxide glasses at room temperature, it gave a median 0.8 of the measured value, and 0.65 to 1.1 for eight in ten. About a quarter of those were measured as diffusivities, which we multiplied by our own heat capacities. For 19 oxide and nitride films the median was 0.8 too, but that range was 0.5 to 1.6, and it predicted the changes between one laboratory's films no better than assuming none. In–Zn and In–Ga–Zn oxides read 0.45 to 0.75, and no oxide of Hf or Zr could be checked. Other temperatures are nearly unchecked, and the cold values can be much lower still, as Si₃N₄'s was at 100 K.", "at_300_k_w_per_m_k": 0.578, "along_x_y_and_z_at_300_k_w_per_m_k": [0.557, 0.594, 0.585], "by_temperature_w_per_m_k": {"100 K": 0.307, "150 K": 0.41, "200 K": 0.483, "250 K": 0.537, "300 K": 0.578, "400 K": 0.634, "500 K": 0.668, "600 K": 0.691}}, "dielectric_response": {"method": "Perturbation theory in r²SCAN+rVV10 by our DFT code, on a shifted 2×2×2 mesh, with the ions' part from the harmonic modes at Γ. One soft mode can dominate that part in a cell.", "known_error": "These weren't themselves checked against measurements. In 356 oxide cells both constants were a median 2% above those of a method in VASP, whose static constant erred by about 25% against measured oxides. That one was 1.6 to 1.8 times too high for five of nine films with much La or Zr, and only 0.4 to 0.6 of the four highest measured constants, those of Nb₂O₅, SrTa₂O₆, LaLuO₃ and a bismuth borate.", "electronic_dielectric_constant": 3.1, "static_dielectric_constant": 9.54, "mean_born_charges_e": {"Hf": 4.6, "O": -2.02, "Si": 3.42}}, "run_times": ["r²SCAN+rVV10 relaxation, perturbation theory with a field and Allen–Feldman sums in our DFT code (102 atoms): 707 s on 16 vCPUs (AMD EPYC)."]}